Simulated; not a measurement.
{"series": "Quadrupole couplings: single H atoms in oxygen vacancies in amorphous In–Ga–Zn oxide (In:Ga:Zn = 1:1:4)", "what_changes": "the site", "about": "These values are gathered from the members' own records, and the series may have further members that aren't given here. A pair of members is compared in the methods that have both. The methods disagree on it if two put it in opposite orders, each by more than any stated margin, and it's otherwise too close to tell if one is within that margin. Signs are counted likewise. A percentage is null where the mean size is within the margin. Agreement between methods doesn't show that they're right.", "quantities": [{"quantity": "the size of ²H's C_Q at an H on metal at charge −1 (with two electrons trapped on metals), in MHz", "methods_and_checks": ["Plane-wave PAW DFT in VASP 6.6.1, with the potentials In_d, Ga_d_GW, Zn, O and H, at 450 eV, in a periodic amorphous cell of about 72 metal atoms, made self-consistent at the one k-point (¼, ¼, ¼). Each run begins with a rough one in PBEsol, which in a charged cell gives a BRMIX warning, as it starts from neutral atoms. Every run is a single point at a structure that r²SCAN relaxed in our DFT code, in a cell that a learned potential had quenched. A defect's structure is a minimum from a search about one site. It needn't be the lowest there, nor its charge the stable one. The cell has one defect for about 100 O, and a uniform background cancels any charge. Its O are matched to the perfect film's by the least movement, which also names any vacant site, and a distance from the defect is from the nearest of that site and its H. r²SCAN and LAK are meta-GGAs, and HSE06 is a screened hybrid. A quadrupole coupling, as NMR sees it, is C_Q = eQV_zz/h, where V_zz is the largest principal value in size of the electric field gradient at the nucleus, with the atoms at rest and no spin. η is that tensor's asymmetry, from 0 to 1, and near 1 the sign of C_Q means little. Q is 2.85783 for ²H, −25.58 for ¹⁷O, 772 for ¹¹⁵In, 107 for ⁷¹Ga and 122 for ⁶⁷Zn, in mb (Pyykkö, Mol. Phys. 116, 1328, 2018), the last good to 8%. The cores are frozen, so their polarisation is left out. The atoms described are any H, any hydroxyl's O, the nearest metal to any H on metal and, where electrons are trapped, the nearby metal or pair of metals whose spheres gain most s electrons in r²SCAN. Beside an H, those must also match the metals that hold the electrons in our DFT code. If that leaves no O or no metal, the most changed one is added, which is that within 4 Å whose 1s level the defect moves most, up or down. In, Ga and Zn count as bonded to O within 2.65, 2.35 and 2.5 Å, and to H within 2.45, 2.2 and 2.25, and H to O within 1.3. Against PySCF's r²SCAN with all electrons in 11 small molecules, the gradients at In, Ga and Zn were on average 10 to 12% too small with the usual potentials, and 2 to 4% with semicore ones, which free the next s and p shells. With either they were about 4% too small at O, and 3% too large at H. In four cells of amorphous InGaZnO₄, semicore potentials raised In's by 10%, Ga's by 9% and Zn's by 4%. No value here is corrected for that. In five defects' cells with the usual potentials, a cutoff of 600 eV or four k-points moved an element's in r²SCAN by under 1% on average. No larger cell was tried, and no second code has repeated a film. Against seven measured couplings of Zn, Ga and O in crystalline oxides and hydroxides, r²SCAN's median miss was 20%, which misses our bar of 15%, LAK's 20% and HSE06's 18%. r²SCAN's were 20 to 26% too small at three Ga, 43% at the one Zn, and up to 17% too large at three O. With semicore potentials, which we tried afterwards, its median miss was 18%. We found none at In or H, or in a film."], "members": [{"note": "Its form is shallow in r²SCAN, and may ionise in a larger cell. Its form lies over another that a wider search found at its site. Its form is of a sort that in HSE06 is almost never as stable as charge +1, except in Ga-rich films with no In.", "r²SCAN": 0.052, "LAK": 0.053, "HSE06": 0.053}, {"note": "Its form is shallow in r²SCAN, and may ionise in a larger cell. Its form lies over another that a wider search found at its site. Its form is of a sort that in HSE06 is almost never as stable as charge +1, except in Ga-rich films with no In.", "r²SCAN": 0.068, "LAK": 0.069, "HSE06": 0.069}, {"note": "Its form is shallow in r²SCAN, and may ionise in a larger cell. Its form lies over another that a wider search found at its site. Its form is of a sort that in HSE06 is almost never as stable as charge +1, except in Ga-rich films with no In.", "r²SCAN": 0.083, "LAK": 0.085, "HSE06": 0.086}, {"note": "Its form leaves a lasting rearrangement of the film. Its form is of a sort that in HSE06 is almost never as stable as charge +1, except in Ga-rich films with no In.", "r²SCAN": 0.066, "LAK": 0.067, "HSE06": 0.068}, {"note": "Its form is shallow in r²SCAN, and may ionise in a larger cell. Its form is of a sort that in HSE06 is almost never as stable as charge +1, except in Ga-rich films with no In."}, {"note": "Its form is shallow in r²SCAN, and may ionise in a larger cell. Its form is of a sort that in HSE06 is almost never as stable as charge +1, except in Ga-rich films with no In.", "r²SCAN": 0.05, "LAK": 0.051, "HSE06": 0.051}, {"note": "Its form is shallow in r²SCAN, and may ionise in a larger cell. Its form leaves a lasting rearrangement of the film. Its form is of a sort that in HSE06 is almost never as stable as charge +1, except in Ga-rich films with no In.", "r²SCAN": 0.077, "LAK": 0.08, "HSE06": 0.077}, {"note": "Its form lies over another that a wider search found at its site. Its form is of a sort that in HSE06 is almost never as stable as charge +1, except in Ga-rich films with no In.", "r²SCAN": 0.052, "LAK": 0.053, "HSE06": 0.054}, {"note": "Its form is shallow in r²SCAN, and may ionise in a larger cell. Its form leaves a lasting rearrangement of the film. Its form lies over another that a wider search found at its site. Its form is of a sort that in HSE06 is almost never as stable as charge +1, except in Ga-rich films with no In.", "r²SCAN": 0.079, "LAK": 0.081, "HSE06": 0.082}, {"note": "Its form is shallow in r²SCAN, and may ionise in a larger cell. Its form lies over another that a wider search found at its site. Its form is of a sort that in HSE06 is almost never as stable as charge +1, except in Ga-rich films with no In.", "r²SCAN": 0.042, "LAK": 0.044, "HSE06": 0.043}, {"note": "Its form leaves a lasting rearrangement of the film. Its form lies over another that a wider search found at its site. Its form is of a sort that in HSE06 is almost never as stable as charge +1, except in Ga-rich films with no In.", "r²SCAN": 0.06}, {"note": "Its form is shallow in r²SCAN, and may ionise in a larger cell. Its form is of a sort that in HSE06 is almost never as stable as charge +1, except in Ga-rich films with no In.", "r²SCAN": 0.06}, {"note": "Its form is shallow in r²SCAN, and may ionise in a larger cell. Its form is of a sort that in HSE06 is almost never as stable as charge +1, except in Ga-rich films with no In.", "r²SCAN": 0.054, "LAK": 0.056, "HSE06": 0.055}, {"note": "Its form leaves a lasting rearrangement of the film. Its form lies over another that a wider search found at its site. Its form is of a sort that in HSE06 is almost never as stable as charge +1, except in Ga-rich films with no In.", "HSE06": 0.05}, {"note": "Its form is of a sort that in HSE06 is almost never as stable as charge +1, except in Ga-rich films with no In.", "r²SCAN": 0.075, "LAK": 0.077, "HSE06": 0.077}, {"note": "Its form is shallow in r²SCAN, and may ionise in a larger cell. Its form is of a sort that in HSE06 is almost never as stable as charge +1, except in Ga-rich films with no In.", "r²SCAN": 0.069, "LAK": 0.072, "HSE06": 0.071}, {"note": "Its form is of a sort that in HSE06 is almost never as stable as charge +1, except in Ga-rich films with no In.", "r²SCAN": 0.079, "LAK": 0.081, "HSE06": 0.081}, {"note": "Its form is shallow in r²SCAN, and may ionise in a larger cell. Its form leaves a lasting rearrangement of the film. Its form is of a sort that in HSE06 is almost never as stable as charge +1, except in Ga-rich films with no In.", "r²SCAN": 0.032, "LAK": 0.033, "HSE06": 0.034}, {"note": "Its form lies over another that a wider search found at its site. Its form is of a sort that in HSE06 is almost never as stable as charge +1, except in Ga-rich films with no In.", "r²SCAN": 0.044, "LAK": 0.045, "HSE06": 0.046}, {"note": "Its form is of a sort that in HSE06 is almost never as stable as charge +1, except in Ga-rich films with no In.", "r²SCAN": 0.036, "LAK": 0.038, "HSE06": 0.037}, {"note": "Its form is shallow in r²SCAN, and may ionise in a larger cell. Its form is of a sort that in HSE06 is almost never as stable as charge +1, except in Ga-rich films with no In.", "r²SCAN": 0.078, "LAK": 0.08, "HSE06": 0.08}, {"note": "Its form is of a sort that in HSE06 is almost never as stable as charge +1, except in Ga-rich films with no In.", "LAK": 0.065, "HSE06": 0.066}]}, {"quantity": "the size of ²H's C_Q at an H on metal at charge +1, in MHz", "methods_and_checks": ["Plane-wave PAW DFT in VASP 6.6.1, with the potentials In_d, Ga_d_GW, Zn, O and H, at 450 eV, in a periodic amorphous cell of about 72 metal atoms, made self-consistent at the one k-point (¼, ¼, ¼). Each run begins with a rough one in PBEsol, which in a charged cell gives a BRMIX warning, as it starts from neutral atoms. Every run is a single point at a structure that r²SCAN relaxed in our DFT code, in a cell that a learned potential had quenched. A defect's structure is a minimum from a search about one site. It needn't be the lowest there, nor its charge the stable one. The cell has one defect for about 100 O, and a uniform background cancels any charge. Its O are matched to the perfect film's by the least movement, which also names any vacant site, and a distance from the defect is from the nearest of that site and its H. r²SCAN and LAK are meta-GGAs, and HSE06 is a screened hybrid. A quadrupole coupling, as NMR sees it, is C_Q = eQV_zz/h, where V_zz is the largest principal value in size of the electric field gradient at the nucleus, with the atoms at rest and no spin. η is that tensor's asymmetry, from 0 to 1, and near 1 the sign of C_Q means little. Q is 2.85783 for ²H, −25.58 for ¹⁷O, 772 for ¹¹⁵In, 107 for ⁷¹Ga and 122 for ⁶⁷Zn, in mb (Pyykkö, Mol. Phys. 116, 1328, 2018), the last good to 8%. The cores are frozen, so their polarisation is left out. The atoms described are any H, any hydroxyl's O, the nearest metal to any H on metal and, where electrons are trapped, the nearby metal or pair of metals whose spheres gain most s electrons in r²SCAN. Beside an H, those must also match the metals that hold the electrons in our DFT code. If that leaves no O or no metal, the most changed one is added, which is that within 4 Å whose 1s level the defect moves most, up or down. In, Ga and Zn count as bonded to O within 2.65, 2.35 and 2.5 Å, and to H within 2.45, 2.2 and 2.25, and H to O within 1.3. Against PySCF's r²SCAN with all electrons in 11 small molecules, the gradients at In, Ga and Zn were on average 10 to 12% too small with the usual potentials, and 2 to 4% with semicore ones, which free the next s and p shells. With either they were about 4% too small at O, and 3% too large at H. In four cells of amorphous InGaZnO₄, semicore potentials raised In's by 10%, Ga's by 9% and Zn's by 4%. No value here is corrected for that. In five defects' cells with the usual potentials, a cutoff of 600 eV or four k-points moved an element's in r²SCAN by under 1% on average. No larger cell was tried, and no second code has repeated a film. Against seven measured couplings of Zn, Ga and O in crystalline oxides and hydroxides, r²SCAN's median miss was 20%, which misses our bar of 15%, LAK's 20% and HSE06's 18%. r²SCAN's were 20 to 26% too small at three Ga, 43% at the one Zn, and up to 17% too large at three O. With semicore potentials, which we tried afterwards, its median miss was 18%. We found none at In or H, or in a film."], "members": [{"r²SCAN": 0.038, "LAK": 0.039, "HSE06": 0.039}, {"r²SCAN": 0.037, "LAK": 0.038, "HSE06": 0.039}, {"r²SCAN": 0.036, "LAK": 0.037, "HSE06": 0.039}, {"note": "Its form leaves a lasting rearrangement of the film.", "r²SCAN": 0.056, "LAK": 0.057, "HSE06": 0.058}, {"LAK": 0.05}, {"r²SCAN": 0.045, "LAK": 0.046, "HSE06": 0.047}, {"note": "Its form leaves a lasting rearrangement of the film.", "r²SCAN": 0.096, "LAK": 0.099, "HSE06": 0.098}, {"r²SCAN": 0.035, "LAK": 0.036, "HSE06": 0.037}, {"LAK": 0.065, "HSE06": 0.066}, {"LAK": 0.051, "HSE06": 0.051}, {"r²SCAN": 0.04, "LAK": 0.041, "HSE06": 0.042}, {"r²SCAN": 0.06}, {"r²SCAN": 0.065, "LAK": 0.067, "HSE06": 0.067}, {"r²SCAN": 0.043, "LAK": 0.044, "HSE06": 0.046}, {"note": "Its form leaves a lasting rearrangement of the film.", "r²SCAN": 0.046}, {"r²SCAN": 0.041, "LAK": 0.042, "HSE06": 0.041}, {"note": "Its form leaves a lasting rearrangement of the film.", "r²SCAN": 0.08, "LAK": 0.082, "HSE06": 0.082}]}, {"quantity": "the size of ¹¹⁵In's C_Q at a metal with a share of the trapped electrons at charge −1 (with two electrons trapped on metals), in MHz", "methods_and_checks": ["Plane-wave PAW DFT in VASP 6.6.1, with the potentials In_d, Ga_d_GW, Zn, O and H, at 450 eV, in a periodic amorphous cell of about 72 metal atoms, made self-consistent at the one k-point (¼, ¼, ¼). Each run begins with a rough one in PBEsol, which in a charged cell gives a BRMIX warning, as it starts from neutral atoms. Every run is a single point at a structure that r²SCAN relaxed in our DFT code, in a cell that a learned potential had quenched. A defect's structure is a minimum from a search about one site. It needn't be the lowest there, nor its charge the stable one. The cell has one defect for about 100 O, and a uniform background cancels any charge. Its O are matched to the perfect film's by the least movement, which also names any vacant site, and a distance from the defect is from the nearest of that site and its H. r²SCAN and LAK are meta-GGAs, and HSE06 is a screened hybrid. A quadrupole coupling, as NMR sees it, is C_Q = eQV_zz/h, where V_zz is the largest principal value in size of the electric field gradient at the nucleus, with the atoms at rest and no spin. η is that tensor's asymmetry, from 0 to 1, and near 1 the sign of C_Q means little. Q is 2.85783 for ²H, −25.58 for ¹⁷O, 772 for ¹¹⁵In, 107 for ⁷¹Ga and 122 for ⁶⁷Zn, in mb (Pyykkö, Mol. Phys. 116, 1328, 2018), the last good to 8%. The cores are frozen, so their polarisation is left out. The atoms described are any H, any hydroxyl's O, the nearest metal to any H on metal and, where electrons are trapped, the nearby metal or pair of metals whose spheres gain most s electrons in r²SCAN. Beside an H, those must also match the metals that hold the electrons in our DFT code. If that leaves no O or no metal, the most changed one is added, which is that within 4 Å whose 1s level the defect moves most, up or down. In, Ga and Zn count as bonded to O within 2.65, 2.35 and 2.5 Å, and to H within 2.45, 2.2 and 2.25, and H to O within 1.3. Against PySCF's r²SCAN with all electrons in 11 small molecules, the gradients at In, Ga and Zn were on average 10 to 12% too small with the usual potentials, and 2 to 4% with semicore ones, which free the next s and p shells. With either they were about 4% too small at O, and 3% too large at H. In four cells of amorphous InGaZnO₄, semicore potentials raised In's by 10%, Ga's by 9% and Zn's by 4%. No value here is corrected for that. In five defects' cells with the usual potentials, a cutoff of 600 eV or four k-points moved an element's in r²SCAN by under 1% on average. No larger cell was tried, and no second code has repeated a film. Against seven measured couplings of Zn, Ga and O in crystalline oxides and hydroxides, r²SCAN's median miss was 20%, which misses our bar of 15%, LAK's 20% and HSE06's 18%. r²SCAN's were 20 to 26% too small at three Ga, 43% at the one Zn, and up to 17% too large at three O. With semicore potentials, which we tried afterwards, its median miss was 18%. We found none at In or H, or in a film."], "members": [{"member": "cell 1, site 103, In 11 (4 O)", "note": "Its form is shallow in r²SCAN, and may ionise in a larger cell. Its form lies over another that a wider search found at its site. Its form is of a sort that in HSE06 is almost never as stable as charge +1, except in Ga-rich films with no In.", "r²SCAN": 250.0, "LAK": 242.0, "HSE06": 263.0}, {"member": "cell 1, site 103, In 8 (4 O)", "note": "Its form is shallow in r²SCAN, and may ionise in a larger cell. Its form lies over another that a wider search found at its site. Its form is of a sort that in HSE06 is almost never as stable as charge +1, except in Ga-rich films with no In.", "r²SCAN": 257.0, "LAK": 270.0, "HSE06": 280.0}, {"note": "Its form is shallow in r²SCAN, and may ionise in a larger cell. Its form is of a sort that in HSE06 is almost never as stable as charge +1, except in Ga-rich films with no In."}, {"member": "cell 3, site 113, In 7 (3 O)", "note": "Its form is shallow in r²SCAN, and may ionise in a larger cell. Its form leaves a lasting rearrangement of the film. Its form is of a sort that in HSE06 is almost never as stable as charge +1, except in Ga-rich films with no In.", "r²SCAN": 365.0, "LAK": 382.0, "HSE06": 388.0}, {"member": "cell 3, site 128, In 0 (5 O)", "note": "Its form lies over another that a wider search found at its site. Its form is of a sort that in HSE06 is almost never as stable as charge +1, except in Ga-rich films with no In.", "r²SCAN": 335.0, "LAK": 340.0, "HSE06": 353.0}, {"note": "Its form leaves a lasting rearrangement of the film. Its form lies over another that a wider search found at its site. Its form is of a sort that in HSE06 is almost never as stable as charge +1, except in Ga-rich films with no In.", "r²SCAN": 470.0, "LAK": 467.0, "HSE06": 479.0}, {"member": "cell 4, site 125, In 5 (4 O)", "note": "Its form is shallow in r²SCAN, and may ionise in a larger cell. Its form is of a sort that in HSE06 is almost never as stable as charge +1, except in Ga-rich films with no In.", "r²SCAN": 123.0, "HSE06": 138.0}, {"member": "cell 4, site 130, In 2 (4 O)", "note": "Its form leaves a lasting rearrangement of the film. Its form lies over another that a wider search found at its site. Its form is of a sort that in HSE06 is almost never as stable as charge +1, except in Ga-rich films with no In.", "r²SCAN": 159.0, "LAK": 164.0, "HSE06": 171.0}, {"member": "cell 4, site 130, from a later search, In 2 (4 O)", "note": "Its form is of a sort that in HSE06 is almost never as stable as charge +1, except in Ga-rich films with no In.", "r²SCAN": 220.0, "LAK": 233.0, "HSE06": 233.0}, {"member": "cell 5, site 107, In 3 (4 O)", "note": "Its form is shallow in r²SCAN, and may ionise in a larger cell. Its form is of a sort that in HSE06 is almost never as stable as charge +1, except in Ga-rich films with no In.", "r²SCAN": 315.0, "LAK": 320.0, "HSE06": 335.0}, {"member": "cell 5, site 98, In 9 (3 O)", "note": "Its form is shallow in r²SCAN, and may ionise in a larger cell. Its form leaves a lasting rearrangement of the film. Its form is of a sort that in HSE06 is almost never as stable as charge +1, except in Ga-rich films with no In.", "r²SCAN": 222.0, "LAK": 240.0, "HSE06": 240.0}, {"member": "cell 6, site 108, In 9 (3 O)", "note": "Its form lies over another that a wider search found at its site. Its form is of a sort that in HSE06 is almost never as stable as charge +1, except in Ga-rich films with no In.", "r²SCAN": 313.0, "LAK": 315.0, "HSE06": 333.0}, {"member": "cell 6, site 108, from a later search, In 9 (3 O)", "note": "Its form is of a sort that in HSE06 is almost never as stable as charge +1, except in Ga-rich films with no In.", "r²SCAN": 178.0, "LAK": 194.0, "HSE06": 195.0}, {"note": "Its form is shallow in r²SCAN, and may ionise in a larger cell. Its form is of a sort that in HSE06 is almost never as stable as charge +1, except in Ga-rich films with no In.", "r²SCAN": 175.0, "LAK": 188.0, "HSE06": 190.0}, {"note": "Its form is shallow in r²SCAN, and may ionise in a larger cell. Its form is of a sort that in HSE06 is almost never as stable as charge +1, except in Ga-rich films with no In.", "r²SCAN": 189.0, "LAK": 201.0, "HSE06": 203.0}]}, {"quantity": "the size of ¹⁷O's C_Q at the most changed O within 4 Å at charge −1 (with two electrons trapped on metals), in MHz", "methods_and_checks": ["Plane-wave PAW DFT in VASP 6.6.1, with the potentials In_d, Ga_d_GW, Zn, O and H, at 450 eV, in a periodic amorphous cell of about 72 metal atoms, made self-consistent at the one k-point (¼, ¼, ¼). Each run begins with a rough one in PBEsol, which in a charged cell gives a BRMIX warning, as it starts from neutral atoms. Every run is a single point at a structure that r²SCAN relaxed in our DFT code, in a cell that a learned potential had quenched. A defect's structure is a minimum from a search about one site. It needn't be the lowest there, nor its charge the stable one. The cell has one defect for about 100 O, and a uniform background cancels any charge. Its O are matched to the perfect film's by the least movement, which also names any vacant site, and a distance from the defect is from the nearest of that site and its H. r²SCAN and LAK are meta-GGAs, and HSE06 is a screened hybrid. A quadrupole coupling, as NMR sees it, is C_Q = eQV_zz/h, where V_zz is the largest principal value in size of the electric field gradient at the nucleus, with the atoms at rest and no spin. η is that tensor's asymmetry, from 0 to 1, and near 1 the sign of C_Q means little. Q is 2.85783 for ²H, −25.58 for ¹⁷O, 772 for ¹¹⁵In, 107 for ⁷¹Ga and 122 for ⁶⁷Zn, in mb (Pyykkö, Mol. Phys. 116, 1328, 2018), the last good to 8%. The cores are frozen, so their polarisation is left out. The atoms described are any H, any hydroxyl's O, the nearest metal to any H on metal and, where electrons are trapped, the nearby metal or pair of metals whose spheres gain most s electrons in r²SCAN. Beside an H, those must also match the metals that hold the electrons in our DFT code. If that leaves no O or no metal, the most changed one is added, which is that within 4 Å whose 1s level the defect moves most, up or down. In, Ga and Zn count as bonded to O within 2.65, 2.35 and 2.5 Å, and to H within 2.45, 2.2 and 2.25, and H to O within 1.3. Against PySCF's r²SCAN with all electrons in 11 small molecules, the gradients at In, Ga and Zn were on average 10 to 12% too small with the usual potentials, and 2 to 4% with semicore ones, which free the next s and p shells. With either they were about 4% too small at O, and 3% too large at H. In four cells of amorphous InGaZnO₄, semicore potentials raised In's by 10%, Ga's by 9% and Zn's by 4%. No value here is corrected for that. In five defects' cells with the usual potentials, a cutoff of 600 eV or four k-points moved an element's in r²SCAN by under 1% on average. No larger cell was tried, and no second code has repeated a film. Against seven measured couplings of Zn, Ga and O in crystalline oxides and hydroxides, r²SCAN's median miss was 20%, which misses our bar of 15%, LAK's 20% and HSE06's 18%. r²SCAN's were 20 to 26% too small at three Ga, 43% at the one Zn, and up to 17% too large at three O. With semicore potentials, which we tried afterwards, its median miss was 18%. We found none at In or H, or in a film."], "members": [{"member": "cell 1, site 103, O 122 (InZn3)", "note": "Its form is shallow in r²SCAN, and may ionise in a larger cell. Its form lies over another that a wider search found at its site. Its form is of a sort that in HSE06 is almost never as stable as charge +1, except in Ga-rich films with no In.", "r²SCAN": 3.15, "LAK": 2.91, "HSE06": 3.19}, {"member": "cell 1, site 131, O 97 (InZn3)", "note": "Its form is shallow in r²SCAN, and may ionise in a larger cell. Its form lies over another that a wider search found at its site. Its form is of a sort that in HSE06 is almost never as stable as charge +1, except in Ga-rich films with no In.", "r²SCAN": 1.97, "LAK": 2.03, "HSE06": 2.04}, {"member": "cell 1, site 83, O 110 (GaZn2)", "note": "Its form is shallow in r²SCAN, and may ionise in a larger cell. Its form lies over another that a wider search found at its site. Its form is of a sort that in HSE06 is almost never as stable as charge +1, except in Ga-rich films with no In.", "r²SCAN": 2.73, "LAK": 2.56, "HSE06": 2.86}, {"member": "cell 2, site 110, O 115 (InZn3)", "note": "Its form leaves a lasting rearrangement of the film. Its form is of a sort that in HSE06 is almost never as stable as charge +1, except in Ga-rich films with no In.", "r²SCAN": 1.09, "LAK": 1.06, "HSE06": 1.09}, {"note": "Its form is shallow in r²SCAN, and may ionise in a larger cell. Its form is of a sort that in HSE06 is almost never as stable as charge +1, except in Ga-rich films with no In."}, {"member": "cell 2, site 98, O 104 (GaZn2)", "note": "Its form is shallow in r²SCAN, and may ionise in a larger cell. Its form is of a sort that in HSE06 is almost never as stable as charge +1, except in Ga-rich films with no In.", "r²SCAN": 3.5, "LAK": 3.37, "HSE06": 3.62}, {"member": "cell 3, site 113, O 78 (InGa2)", "note": "Its form is shallow in r²SCAN, and may ionise in a larger cell. Its form leaves a lasting rearrangement of the film. Its form is of a sort that in HSE06 is almost never as stable as charge +1, except in Ga-rich films with no In.", "r²SCAN": 5.07, "LAK": 4.73, "HSE06": 5.32}, {"member": "cell 3, site 128, O 94 (InZn3)", "note": "Its form lies over another that a wider search found at its site. Its form is of a sort that in HSE06 is almost never as stable as charge +1, except in Ga-rich films with no In.", "r²SCAN": 3.63, "LAK": 3.43, "HSE06": 3.74}, {"member": "cell 3, site 145, O 73 (InGaZn2)", "note": "Its form is shallow in r²SCAN, and may ionise in a larger cell. Its form leaves a lasting rearrangement of the film. Its form lies over another that a wider search found at its site. Its form is of a sort that in HSE06 is almost never as stable as charge +1, except in Ga-rich films with no In.", "r²SCAN": 2.52, "LAK": 2.39, "HSE06": 2.55}, {"member": "cell 3, site 145, from a later search, O 92 (Zn4)", "note": "Its form is shallow in r²SCAN, and may ionise in a larger cell. Its form lies over another that a wider search found at its site. Its form is of a sort that in HSE06 is almost never as stable as charge +1, except in Ga-rich films with no In.", "r²SCAN": 3.29, "LAK": 3.1, "HSE06": 3.38}, {"note": "Its form leaves a lasting rearrangement of the film. Its form lies over another that a wider search found at its site. Its form is of a sort that in HSE06 is almost never as stable as charge +1, except in Ga-rich films with no In.", "r²SCAN": 4.27, "LAK": 4.05, "HSE06": 4.48}, {"note": "Its form is shallow in r²SCAN, and may ionise in a larger cell. Its form is of a sort that in HSE06 is almost never as stable as charge +1, except in Ga-rich films with no In."}, {"member": "cell 4, site 125, O 105 (Zn4)", "note": "Its form is shallow in r²SCAN, and may ionise in a larger cell. Its form is of a sort that in HSE06 is almost never as stable as charge +1, except in Ga-rich films with no In.", "r²SCAN": 2.46, "LAK": 2.37, "HSE06": 2.51}, {"member": "cell 4, site 130, O 116 (Zn3)", "note": "Its form leaves a lasting rearrangement of the film. Its form lies over another that a wider search found at its site. Its form is of a sort that in HSE06 is almost never as stable as charge +1, except in Ga-rich films with no In.", "r²SCAN": 3.85, "LAK": 3.61, "HSE06": 3.9}, {"member": "cell 4, site 130, from a later search, O 116 (InGaZn2)", "note": "Its form is of a sort that in HSE06 is almost never as stable as charge +1, except in Ga-rich films with no In.", "r²SCAN": 2.94, "LAK": 2.85, "HSE06": 3.04}, {"member": "cell 5, site 107, O 116 (In2Zn2)", "note": "Its form is shallow in r²SCAN, and may ionise in a larger cell. Its form is of a sort that in HSE06 is almost never as stable as charge +1, except in Ga-rich films with no In.", "r²SCAN": 1.91, "LAK": 1.94, "HSE06": 1.96}, {"member": "cell 5, site 97, O 152 (Ga2Zn)", "note": "Its form is of a sort that in HSE06 is almost never as stable as charge +1, except in Ga-rich films with no In.", "r²SCAN": 4.71, "LAK": 4.41, "HSE06": 4.86}, {"member": "cell 5, site 98, O 116 (InZn2)", "note": "Its form is shallow in r²SCAN, and may ionise in a larger cell. Its form leaves a lasting rearrangement of the film. Its form is of a sort that in HSE06 is almost never as stable as charge +1, except in Ga-rich films with no In.", "r²SCAN": 4.46, "LAK": 3.92, "HSE06": 4.71}, {"member": "cell 6, site 108, O 135 (In3Zn)", "note": "Its form lies over another that a wider search found at its site. Its form is of a sort that in HSE06 is almost never as stable as charge +1, except in Ga-rich films with no In.", "r²SCAN": 1.43, "LAK": 1.3, "HSE06": 1.58}, {"member": "cell 6, site 108, from a later search, O 101 (InGaZn)", "note": "Its form is of a sort that in HSE06 is almost never as stable as charge +1, except in Ga-rich films with no In.", "r²SCAN": 4.69, "LAK": 4.31, "HSE06": 4.9}, {"note": "Its form is shallow in r²SCAN, and may ionise in a larger cell. Its form is of a sort that in HSE06 is almost never as stable as charge +1, except in Ga-rich films with no In.", "r²SCAN": 2.85, "LAK": 2.74, "HSE06": 2.93}, {"member": "cell 6, site 94, O 137 (GaZn3)", "note": "Its form is of a sort that in HSE06 is almost never as stable as charge +1, except in Ga-rich films with no In.", "r²SCAN": 2.47, "LAK": 2.36, "HSE06": 2.58}]}, {"quantity": "the size of ¹⁷O's C_Q at the most changed O within 4 Å at charge +1, in MHz", "methods_and_checks": ["Plane-wave PAW DFT in VASP 6.6.1, with the potentials In_d, Ga_d_GW, Zn, O and H, at 450 eV, in a periodic amorphous cell of about 72 metal atoms, made self-consistent at the one k-point (¼, ¼, ¼). Each run begins with a rough one in PBEsol, which in a charged cell gives a BRMIX warning, as it starts from neutral atoms. Every run is a single point at a structure that r²SCAN relaxed in our DFT code, in a cell that a learned potential had quenched. A defect's structure is a minimum from a search about one site. It needn't be the lowest there, nor its charge the stable one. The cell has one defect for about 100 O, and a uniform background cancels any charge. Its O are matched to the perfect film's by the least movement, which also names any vacant site, and a distance from the defect is from the nearest of that site and its H. r²SCAN and LAK are meta-GGAs, and HSE06 is a screened hybrid. A quadrupole coupling, as NMR sees it, is C_Q = eQV_zz/h, where V_zz is the largest principal value in size of the electric field gradient at the nucleus, with the atoms at rest and no spin. η is that tensor's asymmetry, from 0 to 1, and near 1 the sign of C_Q means little. Q is 2.85783 for ²H, −25.58 for ¹⁷O, 772 for ¹¹⁵In, 107 for ⁷¹Ga and 122 for ⁶⁷Zn, in mb (Pyykkö, Mol. Phys. 116, 1328, 2018), the last good to 8%. The cores are frozen, so their polarisation is left out. The atoms described are any H, any hydroxyl's O, the nearest metal to any H on metal and, where electrons are trapped, the nearby metal or pair of metals whose spheres gain most s electrons in r²SCAN. Beside an H, those must also match the metals that hold the electrons in our DFT code. If that leaves no O or no metal, the most changed one is added, which is that within 4 Å whose 1s level the defect moves most, up or down. In, Ga and Zn count as bonded to O within 2.65, 2.35 and 2.5 Å, and to H within 2.45, 2.2 and 2.25, and H to O within 1.3. Against PySCF's r²SCAN with all electrons in 11 small molecules, the gradients at In, Ga and Zn were on average 10 to 12% too small with the usual potentials, and 2 to 4% with semicore ones, which free the next s and p shells. With either they were about 4% too small at O, and 3% too large at H. In four cells of amorphous InGaZnO₄, semicore potentials raised In's by 10%, Ga's by 9% and Zn's by 4%. No value here is corrected for that. In five defects' cells with the usual potentials, a cutoff of 600 eV or four k-points moved an element's in r²SCAN by under 1% on average. No larger cell was tried, and no second code has repeated a film. Against seven measured couplings of Zn, Ga and O in crystalline oxides and hydroxides, r²SCAN's median miss was 20%, which misses our bar of 15%, LAK's 20% and HSE06's 18%. r²SCAN's were 20 to 26% too small at three Ga, 43% at the one Zn, and up to 17% too large at three O. With semicore potentials, which we tried afterwards, its median miss was 18%. We found none at In or H, or in a film."], "members": [{"member": "cell 1, site 103, O 95 (In2Zn2)", "r²SCAN": 1.07, "LAK": 1.0, "HSE06": 1.09}, {"member": "cell 1, site 131, O 89 (Zn4)", "r²SCAN": 1.51, "LAK": 1.44, "HSE06": 1.58}, {"member": "cell 1, site 83, O 131 (GaZn3)", "r²SCAN": 3.52, "LAK": 3.32, "HSE06": 3.67}, {"member": "cell 2, site 110, O 76 (Zn4)", "note": "Its form leaves a lasting rearrangement of the film.", "r²SCAN": 1.9, "LAK": 1.81, "HSE06": 1.96}, {"member": "cell 2, site 98, O 97 (In2Zn2)", "r²SCAN": 4.42, "LAK": 4.16, "HSE06": 4.56}, {"member": "cell 3, site 113, O 134 (GaZn3)", "note": "Its form leaves a lasting rearrangement of the film.", "r²SCAN": 2.09, "LAK": 2.02, "HSE06": 2.2}, {"r²SCAN": 3.56, "LAK": 3.42, "HSE06": 3.67}, {"member": "cell 3, site 145, O 153 (Zn3)", "r²SCAN": 4.17, "LAK": 3.79, "HSE06": 4.33}, {"r²SCAN": 1.82, "LAK": 1.62, "HSE06": 1.92}, {"member": "cell 4, site 125, O 105 (Zn4)", "r²SCAN": 1.67, "LAK": 1.61, "HSE06": 1.73}, {"member": "cell 4, site 130, O 86 (InZn3)", "r²SCAN": 3.8, "LAK": 3.53, "HSE06": 3.95}, {"member": "cell 5, site 107, O 116 (In2Zn2)", "r²SCAN": 3.48, "LAK": 3.22, "HSE06": 3.64}, {"member": "cell 5, site 97, O 84 (GaZn3)", "r²SCAN": 2.7, "LAK": 2.58, "HSE06": 2.75}, {"member": "cell 5, site 98, O 105 (InZn3)", "r²SCAN": 2.3, "LAK": 2.16, "HSE06": 2.33}, {"member": "cell 6, site 108, O 111 (InGaZn)", "note": "Its form leaves a lasting rearrangement of the film.", "r²SCAN": 4.26, "LAK": 3.97, "HSE06": 4.45}, {"r²SCAN": 2.64, "LAK": 2.52, "HSE06": 2.72}, {"member": "cell 6, site 94, O 148 (InGaZn2)", "note": "Its form leaves a lasting rearrangement of the film.", "r²SCAN": 2.31, "HSE06": 2.42}]}, {"quantity": "the size of ⁶⁷Zn's C_Q at the nearest metal to an H on metal at charge −1 (with two electrons trapped on metals), in MHz", "methods_and_checks": ["Plane-wave PAW DFT in VASP 6.6.1, with the potentials In_d, Ga_d_GW, Zn, O and H, at 450 eV, in a periodic amorphous cell of about 72 metal atoms, made self-consistent at the one k-point (¼, ¼, ¼). Each run begins with a rough one in PBEsol, which in a charged cell gives a BRMIX warning, as it starts from neutral atoms. Every run is a single point at a structure that r²SCAN relaxed in our DFT code, in a cell that a learned potential had quenched. A defect's structure is a minimum from a search about one site. It needn't be the lowest there, nor its charge the stable one. The cell has one defect for about 100 O, and a uniform background cancels any charge. Its O are matched to the perfect film's by the least movement, which also names any vacant site, and a distance from the defect is from the nearest of that site and its H. r²SCAN and LAK are meta-GGAs, and HSE06 is a screened hybrid. A quadrupole coupling, as NMR sees it, is C_Q = eQV_zz/h, where V_zz is the largest principal value in size of the electric field gradient at the nucleus, with the atoms at rest and no spin. η is that tensor's asymmetry, from 0 to 1, and near 1 the sign of C_Q means little. Q is 2.85783 for ²H, −25.58 for ¹⁷O, 772 for ¹¹⁵In, 107 for ⁷¹Ga and 122 for ⁶⁷Zn, in mb (Pyykkö, Mol. Phys. 116, 1328, 2018), the last good to 8%. The cores are frozen, so their polarisation is left out. The atoms described are any H, any hydroxyl's O, the nearest metal to any H on metal and, where electrons are trapped, the nearby metal or pair of metals whose spheres gain most s electrons in r²SCAN. Beside an H, those must also match the metals that hold the electrons in our DFT code. If that leaves no O or no metal, the most changed one is added, which is that within 4 Å whose 1s level the defect moves most, up or down. In, Ga and Zn count as bonded to O within 2.65, 2.35 and 2.5 Å, and to H within 2.45, 2.2 and 2.25, and H to O within 1.3. Against PySCF's r²SCAN with all electrons in 11 small molecules, the gradients at In, Ga and Zn were on average 10 to 12% too small with the usual potentials, and 2 to 4% with semicore ones, which free the next s and p shells. With either they were about 4% too small at O, and 3% too large at H. In four cells of amorphous InGaZnO₄, semicore potentials raised In's by 10%, Ga's by 9% and Zn's by 4%. No value here is corrected for that. In five defects' cells with the usual potentials, a cutoff of 600 eV or four k-points moved an element's in r²SCAN by under 1% on average. No larger cell was tried, and no second code has repeated a film. Against seven measured couplings of Zn, Ga and O in crystalline oxides and hydroxides, r²SCAN's median miss was 20%, which misses our bar of 15%, LAK's 20% and HSE06's 18%. r²SCAN's were 20 to 26% too small at three Ga, 43% at the one Zn, and up to 17% too large at three O. With semicore potentials, which we tried afterwards, its median miss was 18%. We found none at In or H, or in a film."], "members": [{"member": "cell 1, site 103, Zn 56 (3 O and 1 H)", "note": "Its form is shallow in r²SCAN, and may ionise in a larger cell. Its form lies over another that a wider search found at its site. Its form is of a sort that in HSE06 is almost never as stable as charge +1, except in Ga-rich films with no In.", "r²SCAN": 10.2, "LAK": 10.5, "HSE06": 10.9}, {"member": "cell 1, site 131, Zn 24 (3 O and 1 H)", "note": "Its form is shallow in r²SCAN, and may ionise in a larger cell. Its form lies over another that a wider search found at its site. Its form is of a sort that in HSE06 is almost never as stable as charge +1, except in Ga-rich films with no In.", "r²SCAN": 14.2, "LAK": 14.5, "HSE06": 14.9}, {"member": "cell 2, site 110, Zn 27 (2 O and 1 H)", "note": "Its form leaves a lasting rearrangement of the film. Its form is of a sort that in HSE06 is almost never as stable as charge +1, except in Ga-rich films with no In.", "r²SCAN": 33.2, "LAK": 33.3, "HSE06": 33.7}, {"member": "cell 2, site 98, Zn 53 (3 O and 1 H)", "note": "Its form is shallow in r²SCAN, and may ionise in a larger cell. Its form is of a sort that in HSE06 is almost never as stable as charge +1, except in Ga-rich films with no In.", "r²SCAN": 23.9, "LAK": 24.4, "HSE06": 24.5}, {"member": "cell 3, site 128, Zn 62 (4 O and 1 H)", "note": "Its form lies over another that a wider search found at its site. Its form is of a sort that in HSE06 is almost never as stable as charge +1, except in Ga-rich films with no In.", "r²SCAN": 16.9, "LAK": 17.5, "HSE06": 17.7}, {"member": "cell 3, site 145, Zn 27 (3 O and 1 H)", "note": "Its form is shallow in r²SCAN, and may ionise in a larger cell. Its form leaves a lasting rearrangement of the film. Its form lies over another that a wider search found at its site. Its form is of a sort that in HSE06 is almost never as stable as charge +1, except in Ga-rich films with no In.", "r²SCAN": 17.8, "LAK": 18.2, "HSE06": 18.5}, {"member": "cell 3, site 145, from a later search, Zn 27 (3 O and 1 H)", "note": "Its form is shallow in r²SCAN, and may ionise in a larger cell. Its form lies over another that a wider search found at its site. Its form is of a sort that in HSE06 is almost never as stable as charge +1, except in Ga-rich films with no In.", "r²SCAN": 29.0, "LAK": 29.7, "HSE06": 30.0}, {"note": "Its form is shallow in r²SCAN, and may ionise in a larger cell. Its form is of a sort that in HSE06 is almost never as stable as charge +1, except in Ga-rich films with no In."}, {"member": "cell 4, site 125, Zn 44 (3 O and 1 H)", "note": "Its form is shallow in r²SCAN, and may ionise in a larger cell. Its form is of a sort that in HSE06 is almost never as stable as charge +1, except in Ga-rich films with no In.", "r²SCAN": 15.1, "LAK": 15.4, "HSE06": 15.7}, {"member": "cell 4, site 130, Zn 42 (3 O and 1 H)", "note": "Its form leaves a lasting rearrangement of the film. Its form lies over another that a wider search found at its site. Its form is of a sort that in HSE06 is almost never as stable as charge +1, except in Ga-rich films with no In.", "r²SCAN": 6.7, "LAK": 6.9, "HSE06": 7.0}, {"member": "cell 4, site 130, from a later search, Zn 37 (2 O and 1 H)", "note": "Its form is of a sort that in HSE06 is almost never as stable as charge +1, except in Ga-rich films with no In.", "r²SCAN": 50.2, "LAK": 51.0, "HSE06": 51.1}, {"member": "cell 5, site 97, Zn 71 (3 O and 1 H)", "note": "Its form is of a sort that in HSE06 is almost never as stable as charge +1, except in Ga-rich films with no In.", "r²SCAN": 20.5, "LAK": 21.0, "HSE06": 21.0}, {"member": "cell 5, site 98, Zn 46 (3 O and 1 H)", "note": "Its form is shallow in r²SCAN, and may ionise in a larger cell. Its form leaves a lasting rearrangement of the film. Its form is of a sort that in HSE06 is almost never as stable as charge +1, except in Ga-rich films with no In.", "r²SCAN": 25.8, "LAK": 25.9, "HSE06": 26.9}, {"member": "cell 6, site 108, Zn 70 (2 O and 1 H)", "note": "Its form lies over another that a wider search found at its site. Its form is of a sort that in HSE06 is almost never as stable as charge +1, except in Ga-rich films with no In.", "r²SCAN": 24.3, "LAK": 24.7, "HSE06": 24.6}, {"note": "Its form is shallow in r²SCAN, and may ionise in a larger cell. Its form is of a sort that in HSE06 is almost never as stable as charge +1, except in Ga-rich films with no In.", "r²SCAN": 22.0, "LAK": 22.4, "HSE06": 23.4}, {"member": "cell 6, site 94, Zn 58 (3 O and 1 H)", "note": "Its form is of a sort that in HSE06 is almost never as stable as charge +1, except in Ga-rich films with no In.", "r²SCAN": 33.7, "LAK": 34.2, "HSE06": 34.9}]}, {"quantity": "the size of ⁶⁷Zn's C_Q at the nearest metal to an H on metal at charge +1, in MHz", "methods_and_checks": ["Plane-wave PAW DFT in VASP 6.6.1, with the potentials In_d, Ga_d_GW, Zn, O and H, at 450 eV, in a periodic amorphous cell of about 72 metal atoms, made self-consistent at the one k-point (¼, ¼, ¼). Each run begins with a rough one in PBEsol, which in a charged cell gives a BRMIX warning, as it starts from neutral atoms. Every run is a single point at a structure that r²SCAN relaxed in our DFT code, in a cell that a learned potential had quenched. A defect's structure is a minimum from a search about one site. It needn't be the lowest there, nor its charge the stable one. The cell has one defect for about 100 O, and a uniform background cancels any charge. Its O are matched to the perfect film's by the least movement, which also names any vacant site, and a distance from the defect is from the nearest of that site and its H. r²SCAN and LAK are meta-GGAs, and HSE06 is a screened hybrid. A quadrupole coupling, as NMR sees it, is C_Q = eQV_zz/h, where V_zz is the largest principal value in size of the electric field gradient at the nucleus, with the atoms at rest and no spin. η is that tensor's asymmetry, from 0 to 1, and near 1 the sign of C_Q means little. Q is 2.85783 for ²H, −25.58 for ¹⁷O, 772 for ¹¹⁵In, 107 for ⁷¹Ga and 122 for ⁶⁷Zn, in mb (Pyykkö, Mol. Phys. 116, 1328, 2018), the last good to 8%. The cores are frozen, so their polarisation is left out. The atoms described are any H, any hydroxyl's O, the nearest metal to any H on metal and, where electrons are trapped, the nearby metal or pair of metals whose spheres gain most s electrons in r²SCAN. Beside an H, those must also match the metals that hold the electrons in our DFT code. If that leaves no O or no metal, the most changed one is added, which is that within 4 Å whose 1s level the defect moves most, up or down. In, Ga and Zn count as bonded to O within 2.65, 2.35 and 2.5 Å, and to H within 2.45, 2.2 and 2.25, and H to O within 1.3. Against PySCF's r²SCAN with all electrons in 11 small molecules, the gradients at In, Ga and Zn were on average 10 to 12% too small with the usual potentials, and 2 to 4% with semicore ones, which free the next s and p shells. With either they were about 4% too small at O, and 3% too large at H. In four cells of amorphous InGaZnO₄, semicore potentials raised In's by 10%, Ga's by 9% and Zn's by 4%. No value here is corrected for that. In five defects' cells with the usual potentials, a cutoff of 600 eV or four k-points moved an element's in r²SCAN by under 1% on average. No larger cell was tried, and no second code has repeated a film. Against seven measured couplings of Zn, Ga and O in crystalline oxides and hydroxides, r²SCAN's median miss was 20%, which misses our bar of 15%, LAK's 20% and HSE06's 18%. r²SCAN's were 20 to 26% too small at three Ga, 43% at the one Zn, and up to 17% too large at three O. With semicore potentials, which we tried afterwards, its median miss was 18%. We found none at In or H, or in a film."], "members": [{"member": "cell 1, site 103, Zn 56 (3 O and 1 H)", "r²SCAN": 5.8, "LAK": 5.9, "HSE06": 6.1}, {"member": "cell 1, site 131, Zn 33 (3 O and 1 H)", "r²SCAN": 12.7, "LAK": 12.7}, {"member": "cell 2, site 110, Zn 66 (3 O and 1 H)", "note": "Its form leaves a lasting rearrangement of the film.", "r²SCAN": 21.9, "LAK": 22.4, "HSE06": 22.6}, {"member": "cell 3, site 128, Zn 39 (3 O and 1 H)", "LAK": 19.5, "HSE06": 19.7}, {"member": "cell 4, site 125, Zn 65 (3 O and 1 H)", "r²SCAN": 35.2, "LAK": 35.9, "HSE06": 35.6}, {"member": "cell 4, site 130, Zn 37 (3 O and 1 H)", "r²SCAN": 17.7, "LAK": 17.9, "HSE06": 18.5}, {"member": "cell 5, site 98, Zn 51 (3 O and 1 H)", "r²SCAN": 15.8, "LAK": 16.2, "HSE06": 16.5}, {"member": "cell 6, site 108, Zn 45 (3 O and 1 H)", "note": "Its form leaves a lasting rearrangement of the film.", "r²SCAN": 19.8, "LAK": 20.2, "HSE06": 20.5}, {"r²SCAN": 30.7, "LAK": 31.1, "HSE06": 31.1}]}, {"quantity": "the size of ⁶⁷Zn's C_Q at a metal with a share of the trapped electrons at charge −1 (with two electrons trapped on metals), in MHz", "methods_and_checks": ["Plane-wave PAW DFT in VASP 6.6.1, with the potentials In_d, Ga_d_GW, Zn, O and H, at 450 eV, in a periodic amorphous cell of about 72 metal atoms, made self-consistent at the one k-point (¼, ¼, ¼). Each run begins with a rough one in PBEsol, which in a charged cell gives a BRMIX warning, as it starts from neutral atoms. Every run is a single point at a structure that r²SCAN relaxed in our DFT code, in a cell that a learned potential had quenched. A defect's structure is a minimum from a search about one site. It needn't be the lowest there, nor its charge the stable one. The cell has one defect for about 100 O, and a uniform background cancels any charge. Its O are matched to the perfect film's by the least movement, which also names any vacant site, and a distance from the defect is from the nearest of that site and its H. r²SCAN and LAK are meta-GGAs, and HSE06 is a screened hybrid. A quadrupole coupling, as NMR sees it, is C_Q = eQV_zz/h, where V_zz is the largest principal value in size of the electric field gradient at the nucleus, with the atoms at rest and no spin. η is that tensor's asymmetry, from 0 to 1, and near 1 the sign of C_Q means little. Q is 2.85783 for ²H, −25.58 for ¹⁷O, 772 for ¹¹⁵In, 107 for ⁷¹Ga and 122 for ⁶⁷Zn, in mb (Pyykkö, Mol. Phys. 116, 1328, 2018), the last good to 8%. The cores are frozen, so their polarisation is left out. The atoms described are any H, any hydroxyl's O, the nearest metal to any H on metal and, where electrons are trapped, the nearby metal or pair of metals whose spheres gain most s electrons in r²SCAN. Beside an H, those must also match the metals that hold the electrons in our DFT code. If that leaves no O or no metal, the most changed one is added, which is that within 4 Å whose 1s level the defect moves most, up or down. In, Ga and Zn count as bonded to O within 2.65, 2.35 and 2.5 Å, and to H within 2.45, 2.2 and 2.25, and H to O within 1.3. Against PySCF's r²SCAN with all electrons in 11 small molecules, the gradients at In, Ga and Zn were on average 10 to 12% too small with the usual potentials, and 2 to 4% with semicore ones, which free the next s and p shells. With either they were about 4% too small at O, and 3% too large at H. In four cells of amorphous InGaZnO₄, semicore potentials raised In's by 10%, Ga's by 9% and Zn's by 4%. No value here is corrected for that. In five defects' cells with the usual potentials, a cutoff of 600 eV or four k-points moved an element's in r²SCAN by under 1% on average. No larger cell was tried, and no second code has repeated a film. Against seven measured couplings of Zn, Ga and O in crystalline oxides and hydroxides, r²SCAN's median miss was 20%, which misses our bar of 15%, LAK's 20% and HSE06's 18%. r²SCAN's were 20 to 26% too small at three Ga, 43% at the one Zn, and up to 17% too large at three O. With semicore potentials, which we tried afterwards, its median miss was 18%. We found none at In or H, or in a film."], "members": [{"member": "cell 1, site 131, Zn 49 (2 O)", "note": "Its form is shallow in r²SCAN, and may ionise in a larger cell. Its form lies over another that a wider search found at its site. Its form is of a sort that in HSE06 is almost never as stable as charge +1, except in Ga-rich films with no In.", "r²SCAN": 38.0, "LAK": 38.8, "HSE06": 38.8}, {"member": "cell 1, site 131, Zn 70 (3 O)", "note": "Its form is shallow in r²SCAN, and may ionise in a larger cell. Its form lies over another that a wider search found at its site. Its form is of a sort that in HSE06 is almost never as stable as charge +1, except in Ga-rich films with no In.", "r²SCAN": 13.2, "LAK": 13.8, "HSE06": 14.1}, {"member": "cell 1, site 83, Zn 42 (4 O)", "note": "Its form is shallow in r²SCAN, and may ionise in a larger cell. Its form lies over another that a wider search found at its site. Its form is of a sort that in HSE06 is almost never as stable as charge +1, except in Ga-rich films with no In.", "r²SCAN": 16.4, "LAK": 17.4}, {"member": "cell 2, site 110, Zn 58 (2 O)", "note": "Its form leaves a lasting rearrangement of the film. Its form is of a sort that in HSE06 is almost never as stable as charge +1, except in Ga-rich films with no In.", "r²SCAN": 39.7, "LAK": 40.6, "HSE06": 40.7}, {"member": "cell 2, site 110, Zn 60 (3 O)", "note": "Its form leaves a lasting rearrangement of the film. Its form is of a sort that in HSE06 is almost never as stable as charge +1, except in Ga-rich films with no In.", "r²SCAN": 11.6, "LAK": 12.3, "HSE06": 12.7}, {"member": "cell 2, site 98, Zn 42 (3 O)", "note": "Its form is shallow in r²SCAN, and may ionise in a larger cell. Its form is of a sort that in HSE06 is almost never as stable as charge +1, except in Ga-rich films with no In.", "r²SCAN": 27.0, "LAK": 27.8, "HSE06": 27.6}, {"member": "cell 2, site 98, Zn 65 (3 O)", "note": "Its form is shallow in r²SCAN, and may ionise in a larger cell. Its form is of a sort that in HSE06 is almost never as stable as charge +1, except in Ga-rich films with no In.", "r²SCAN": 39.1, "LAK": 40.4, "HSE06": 40.5}, {"member": "cell 3, site 145, Zn 29 (3 O)", "note": "Its form is shallow in r²SCAN, and may ionise in a larger cell. Its form leaves a lasting rearrangement of the film. Its form lies over another that a wider search found at its site. Its form is of a sort that in HSE06 is almost never as stable as charge +1, except in Ga-rich films with no In.", "r²SCAN": 18.9, "LAK": 19.5, "HSE06": 19.2}, {"member": "cell 3, site 145, Zn 66 (3 O)", "note": "Its form is shallow in r²SCAN, and may ionise in a larger cell. Its form leaves a lasting rearrangement of the film. Its form lies over another that a wider search found at its site. Its form is of a sort that in HSE06 is almost never as stable as charge +1, except in Ga-rich films with no In.", "r²SCAN": 11.5, "LAK": 12.7, "HSE06": 13.0}, {"member": "cell 3, site 145, from a later search, Zn 68 (3 O)", "note": "Its form is shallow in r²SCAN, and may ionise in a larger cell. Its form lies over another that a wider search found at its site. Its form is of a sort that in HSE06 is almost never as stable as charge +1, except in Ga-rich films with no In.", "HSE06": 19.6}, {"member": "cell 4, site 125, Zn 25 (2 O)", "note": "Its form is shallow in r²SCAN, and may ionise in a larger cell. Its form is of a sort that in HSE06 is almost never as stable as charge +1, except in Ga-rich films with no In.", "r²SCAN": 43.6, "LAK": 44.6, "HSE06": 44.8}, {"member": "cell 5, site 97, Zn 41 (3 O)", "note": "Its form is of a sort that in HSE06 is almost never as stable as charge +1, except in Ga-rich films with no In.", "r²SCAN": 16.7, "LAK": 17.9, "HSE06": 17.7}, {"member": "cell 5, site 98, Zn 51 (2 O and 1 H)", "note": "Its form is shallow in r²SCAN, and may ionise in a larger cell. Its form leaves a lasting rearrangement of the film. Its form is of a sort that in HSE06 is almost never as stable as charge +1, except in Ga-rich films with no In.", "r²SCAN": 29.1, "LAK": 29.0, "HSE06": 30.2}, {"member": "cell 6, site 94, Zn 37 (3 O)", "note": "Its form is of a sort that in HSE06 is almost never as stable as charge +1, except in Ga-rich films with no In.", "r²SCAN": 25.4, "LAK": 26.1, "HSE06": 26.1}]}, {"quantity": "the size of ⁷¹Ga's C_Q at the nearest metal to an H on metal at charge −1 (with two electrons trapped on metals), in MHz", "methods_and_checks": ["Plane-wave PAW DFT in VASP 6.6.1, with the potentials In_d, Ga_d_GW, Zn, O and H, at 450 eV, in a periodic amorphous cell of about 72 metal atoms, made self-consistent at the one k-point (¼, ¼, ¼). Each run begins with a rough one in PBEsol, which in a charged cell gives a BRMIX warning, as it starts from neutral atoms. Every run is a single point at a structure that r²SCAN relaxed in our DFT code, in a cell that a learned potential had quenched. A defect's structure is a minimum from a search about one site. It needn't be the lowest there, nor its charge the stable one. The cell has one defect for about 100 O, and a uniform background cancels any charge. Its O are matched to the perfect film's by the least movement, which also names any vacant site, and a distance from the defect is from the nearest of that site and its H. r²SCAN and LAK are meta-GGAs, and HSE06 is a screened hybrid. A quadrupole coupling, as NMR sees it, is C_Q = eQV_zz/h, where V_zz is the largest principal value in size of the electric field gradient at the nucleus, with the atoms at rest and no spin. η is that tensor's asymmetry, from 0 to 1, and near 1 the sign of C_Q means little. Q is 2.85783 for ²H, −25.58 for ¹⁷O, 772 for ¹¹⁵In, 107 for ⁷¹Ga and 122 for ⁶⁷Zn, in mb (Pyykkö, Mol. Phys. 116, 1328, 2018), the last good to 8%. The cores are frozen, so their polarisation is left out. The atoms described are any H, any hydroxyl's O, the nearest metal to any H on metal and, where electrons are trapped, the nearby metal or pair of metals whose spheres gain most s electrons in r²SCAN. Beside an H, those must also match the metals that hold the electrons in our DFT code. If that leaves no O or no metal, the most changed one is added, which is that within 4 Å whose 1s level the defect moves most, up or down. In, Ga and Zn count as bonded to O within 2.65, 2.35 and 2.5 Å, and to H within 2.45, 2.2 and 2.25, and H to O within 1.3. Against PySCF's r²SCAN with all electrons in 11 small molecules, the gradients at In, Ga and Zn were on average 10 to 12% too small with the usual potentials, and 2 to 4% with semicore ones, which free the next s and p shells. With either they were about 4% too small at O, and 3% too large at H. In four cells of amorphous InGaZnO₄, semicore potentials raised In's by 10%, Ga's by 9% and Zn's by 4%. No value here is corrected for that. In five defects' cells with the usual potentials, a cutoff of 600 eV or four k-points moved an element's in r²SCAN by under 1% on average. No larger cell was tried, and no second code has repeated a film. Against seven measured couplings of Zn, Ga and O in crystalline oxides and hydroxides, r²SCAN's median miss was 20%, which misses our bar of 15%, LAK's 20% and HSE06's 18%. r²SCAN's were 20 to 26% too small at three Ga, 43% at the one Zn, and up to 17% too large at three O. With semicore potentials, which we tried afterwards, its median miss was 18%. We found none at In or H, or in a film."], "members": [{"member": "cell 1, site 83, Ga 17 (3 O and 1 H)", "note": "Its form is shallow in r²SCAN, and may ionise in a larger cell. Its form lies over another that a wider search found at its site. Its form is of a sort that in HSE06 is almost never as stable as charge +1, except in Ga-rich films with no In.", "r²SCAN": 13.1, "LAK": 13.1, "HSE06": 13.8}, {"note": "Its form is shallow in r²SCAN, and may ionise in a larger cell. Its form is of a sort that in HSE06 is almost never as stable as charge +1, except in Ga-rich films with no In."}, {"member": "cell 3, site 113, Ga 13 (3 O and 1 H)", "note": "Its form is shallow in r²SCAN, and may ionise in a larger cell. Its form leaves a lasting rearrangement of the film. Its form is of a sort that in HSE06 is almost never as stable as charge +1, except in Ga-rich films with no In.", "r²SCAN": 24.1, "LAK": 24.1, "HSE06": 24.7}, {"note": "Its form leaves a lasting rearrangement of the film. Its form lies over another that a wider search found at its site. Its form is of a sort that in HSE06 is almost never as stable as charge +1, except in Ga-rich films with no In.", "r²SCAN": 12.7, "LAK": 12.7, "HSE06": 13.0}, {"member": "cell 5, site 107, Ga 15 (3 O and 1 H)", "note": "Its form is shallow in r²SCAN, and may ionise in a larger cell. Its form is of a sort that in HSE06 is almost never as stable as charge +1, except in Ga-rich films with no In.", "r²SCAN": 7.1, "LAK": 7.0, "HSE06": 7.5}]}, {"quantity": "the size of ⁷¹Ga's C_Q at the nearest metal to an H on metal at charge +1, in MHz", "methods_and_checks": ["Plane-wave PAW DFT in VASP 6.6.1, with the potentials In_d, Ga_d_GW, Zn, O and H, at 450 eV, in a periodic amorphous cell of about 72 metal atoms, made self-consistent at the one k-point (¼, ¼, ¼). Each run begins with a rough one in PBEsol, which in a charged cell gives a BRMIX warning, as it starts from neutral atoms. Every run is a single point at a structure that r²SCAN relaxed in our DFT code, in a cell that a learned potential had quenched. A defect's structure is a minimum from a search about one site. It needn't be the lowest there, nor its charge the stable one. The cell has one defect for about 100 O, and a uniform background cancels any charge. Its O are matched to the perfect film's by the least movement, which also names any vacant site, and a distance from the defect is from the nearest of that site and its H. r²SCAN and LAK are meta-GGAs, and HSE06 is a screened hybrid. A quadrupole coupling, as NMR sees it, is C_Q = eQV_zz/h, where V_zz is the largest principal value in size of the electric field gradient at the nucleus, with the atoms at rest and no spin. η is that tensor's asymmetry, from 0 to 1, and near 1 the sign of C_Q means little. Q is 2.85783 for ²H, −25.58 for ¹⁷O, 772 for ¹¹⁵In, 107 for ⁷¹Ga and 122 for ⁶⁷Zn, in mb (Pyykkö, Mol. Phys. 116, 1328, 2018), the last good to 8%. The cores are frozen, so their polarisation is left out. The atoms described are any H, any hydroxyl's O, the nearest metal to any H on metal and, where electrons are trapped, the nearby metal or pair of metals whose spheres gain most s electrons in r²SCAN. Beside an H, those must also match the metals that hold the electrons in our DFT code. If that leaves no O or no metal, the most changed one is added, which is that within 4 Å whose 1s level the defect moves most, up or down. In, Ga and Zn count as bonded to O within 2.65, 2.35 and 2.5 Å, and to H within 2.45, 2.2 and 2.25, and H to O within 1.3. Against PySCF's r²SCAN with all electrons in 11 small molecules, the gradients at In, Ga and Zn were on average 10 to 12% too small with the usual potentials, and 2 to 4% with semicore ones, which free the next s and p shells. With either they were about 4% too small at O, and 3% too large at H. In four cells of amorphous InGaZnO₄, semicore potentials raised In's by 10%, Ga's by 9% and Zn's by 4%. No value here is corrected for that. In five defects' cells with the usual potentials, a cutoff of 600 eV or four k-points moved an element's in r²SCAN by under 1% on average. No larger cell was tried, and no second code has repeated a film. Against seven measured couplings of Zn, Ga and O in crystalline oxides and hydroxides, r²SCAN's median miss was 20%, which misses our bar of 15%, LAK's 20% and HSE06's 18%. r²SCAN's were 20 to 26% too small at three Ga, 43% at the one Zn, and up to 17% too large at three O. With semicore potentials, which we tried afterwards, its median miss was 18%. We found none at In or H, or in a film."], "members": [{"member": "cell 1, site 83, Ga 17 (3 O and 1 H)", "r²SCAN": 30.9, "LAK": 31.1, "HSE06": 32.7}, {"member": "cell 2, site 98, Ga 23 (4 O and 1 H)", "LAK": 25.2, "HSE06": 26.0}, {"member": "cell 3, site 113, Ga 13 (4 O and 1 H)", "note": "Its form leaves a lasting rearrangement of the film.", "r²SCAN": 20.7, "LAK": 20.9, "HSE06": 21.2}, {"member": "cell 3, site 145, Ga 12 (3 O and 1 H)", "r²SCAN": 10.0, "LAK": 9.8, "HSE06": 10.6}, {"r²SCAN": 17.2, "LAK": 17.1, "HSE06": 17.8}, {"member": "cell 5, site 107, Ga 15 (3 O and 1 H)", "r²SCAN": 5.8, "LAK": 5.9, "HSE06": 6.4}, {"member": "cell 5, site 97, Ga 17 (3 O and 1 H)", "r²SCAN": 5.4, "LAK": 5.6, "HSE06": 5.9}, {"member": "cell 6, site 94, Ga 19 (3 O and 1 H)", "note": "Its form leaves a lasting rearrangement of the film.", "r²SCAN": 9.8, "LAK": 9.7, "HSE06": 9.8}]}, {"quantity": "the size of ⁷¹Ga's C_Q at a metal with a share of the trapped electrons at charge −1 (with two electrons trapped on metals), in MHz", "methods_and_checks": ["Plane-wave PAW DFT in VASP 6.6.1, with the potentials In_d, Ga_d_GW, Zn, O and H, at 450 eV, in a periodic amorphous cell of about 72 metal atoms, made self-consistent at the one k-point (¼, ¼, ¼). Each run begins with a rough one in PBEsol, which in a charged cell gives a BRMIX warning, as it starts from neutral atoms. Every run is a single point at a structure that r²SCAN relaxed in our DFT code, in a cell that a learned potential had quenched. A defect's structure is a minimum from a search about one site. It needn't be the lowest there, nor its charge the stable one. The cell has one defect for about 100 O, and a uniform background cancels any charge. Its O are matched to the perfect film's by the least movement, which also names any vacant site, and a distance from the defect is from the nearest of that site and its H. r²SCAN and LAK are meta-GGAs, and HSE06 is a screened hybrid. A quadrupole coupling, as NMR sees it, is C_Q = eQV_zz/h, where V_zz is the largest principal value in size of the electric field gradient at the nucleus, with the atoms at rest and no spin. η is that tensor's asymmetry, from 0 to 1, and near 1 the sign of C_Q means little. Q is 2.85783 for ²H, −25.58 for ¹⁷O, 772 for ¹¹⁵In, 107 for ⁷¹Ga and 122 for ⁶⁷Zn, in mb (Pyykkö, Mol. Phys. 116, 1328, 2018), the last good to 8%. The cores are frozen, so their polarisation is left out. The atoms described are any H, any hydroxyl's O, the nearest metal to any H on metal and, where electrons are trapped, the nearby metal or pair of metals whose spheres gain most s electrons in r²SCAN. Beside an H, those must also match the metals that hold the electrons in our DFT code. If that leaves no O or no metal, the most changed one is added, which is that within 4 Å whose 1s level the defect moves most, up or down. In, Ga and Zn count as bonded to O within 2.65, 2.35 and 2.5 Å, and to H within 2.45, 2.2 and 2.25, and H to O within 1.3. Against PySCF's r²SCAN with all electrons in 11 small molecules, the gradients at In, Ga and Zn were on average 10 to 12% too small with the usual potentials, and 2 to 4% with semicore ones, which free the next s and p shells. With either they were about 4% too small at O, and 3% too large at H. In four cells of amorphous InGaZnO₄, semicore potentials raised In's by 10%, Ga's by 9% and Zn's by 4%. No value here is corrected for that. In five defects' cells with the usual potentials, a cutoff of 600 eV or four k-points moved an element's in r²SCAN by under 1% on average. No larger cell was tried, and no second code has repeated a film. Against seven measured couplings of Zn, Ga and O in crystalline oxides and hydroxides, r²SCAN's median miss was 20%, which misses our bar of 15%, LAK's 20% and HSE06's 18%. r²SCAN's were 20 to 26% too small at three Ga, 43% at the one Zn, and up to 17% too large at three O. With semicore potentials, which we tried afterwards, its median miss was 18%. We found none at In or H, or in a film."], "members": [{"member": "cell 1, site 83, Ga 21 (3 O)", "note": "Its form is shallow in r²SCAN, and may ionise in a larger cell. Its form lies over another that a wider search found at its site. Its form is of a sort that in HSE06 is almost never as stable as charge +1, except in Ga-rich films with no In.", "r²SCAN": 18.1, "LAK": 18.7, "HSE06": 19.7}, {"member": "cell 3, site 128, Ga 16 (3 O)", "note": "Its form lies over another that a wider search found at its site. Its form is of a sort that in HSE06 is almost never as stable as charge +1, except in Ga-rich films with no In.", "r²SCAN": 21.9, "LAK": 23.8, "HSE06": 22.7}, {"member": "cell 3, site 145, from a later search, Ga 12 (3 O)", "note": "Its form is shallow in r²SCAN, and may ionise in a larger cell. Its form lies over another that a wider search found at its site. Its form is of a sort that in HSE06 is almost never as stable as charge +1, except in Ga-rich films with no In.", "r²SCAN": 16.9, "LAK": 18.5, "HSE06": 18.1}, {"note": "Its form is shallow in r²SCAN, and may ionise in a larger cell. Its form is of a sort that in HSE06 is almost never as stable as charge +1, except in Ga-rich films with no In."}, {"member": "cell 4, site 130, Ga 19 (3 O)", "note": "Its form leaves a lasting rearrangement of the film. Its form lies over another that a wider search found at its site. Its form is of a sort that in HSE06 is almost never as stable as charge +1, except in Ga-rich films with no In.", "LAK": 19.5, "HSE06": 19.3}, {"member": "cell 5, site 97, Ga 17 (3 O)", "note": "Its form is of a sort that in HSE06 is almost never as stable as charge +1, except in Ga-rich films with no In.", "r²SCAN": 23.3, "HSE06": 24.5}, {"member": "cell 6, site 94, Ga 19 (3 O)", "note": "Its form is of a sort that in HSE06 is almost never as stable as charge +1, except in Ga-rich films with no In.", "r²SCAN": 29.6, "LAK": 30.9, "HSE06": 31.0}]}]}